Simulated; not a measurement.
{"formula": "SrS3", "space_group": "Aea2", "property": "spin–orbit splittings at the band edges", "method": {"name": "r²SCAN with spin–orbit coupling", "program": "dft", "known_error": "In our tests on 11 semiconductors with no atom heavier than tellurium, r²SCAN's split-off energies were typically 5% under the measured ones (in Carrier and Wei, arXiv:cond-mat/0403409), while its gaps are usually too narrow, and its spin splittings have had only one test against measurement (Sakano et al., arXiv:1205.3005)."}, "notes": ["The bands, and so the gap, were made self-consistent with spin–orbit coupling, with no atom moved.", "Coordinates of k are in the reciprocal axes of the conventional cell.", "The remaining notes are on the crystal's structure and ground state.", "A real form can lie above another if it is made at high pressure or temperature. DFT can also misrank two forms, as r²SCAN puts rutile above anatase, and hcp Co above bcc.", "The gap in r²SCAN+rVV10 is typically 20 to 30% too narrow, by our tests."], "values": {"r²SCAN_gap_without_the_coupling_eV": 1.28, "r²SCAN_gap_with_the_coupling_eV": 1.28, "valence_top_at": "zone-boundary point k = (0, 1, 0)", "conduction_bottom_at": "zone-boundary point k = (0, 1, 0)", "valence_spin_splitting_meV": 0, "valence_spin_splitting_coefficient_α_eV_Å": "under 0.05", "conduction_spin_splitting_meV": 0, "conduction_spin_splitting_coefficient_α_eV_Å": "under 0.05"}, "structure": {"cell": {"a": 6.825, "b": 8.121, "c": 7.088}, "sites": [["Sr", "4a", 0, 0, 0], ["S", "4a", 0, 0, 0.4635], ["S", "8b", 0.1394, 0.1673, 0.6405]], "relaxed_in": "r²SCAN+rVV10", "starting_structure": "a calculated one from the Materials Project"}, "ground_state": {"method": "r²SCAN+rVV10", "program": "dft", "energy_above_hull_meV_per_atom": 22, "magnetic_order": "none"}, "notes_on_the_results": {"notes": ["Without the coupling, neither edge is a threefold level that lies clear of the other bands, so no split-off energy is given.", "Spins at the valence edge: the band's two branches lie within 1 meV of each other. Near the zone-boundary point k = (0, 1, 0) they have no splitting that is linear in k, or one with a coefficient under 0.05 eV Å.", "Spins at the conduction edge: the band's two branches lie within 1 meV of each other. Near the zone-boundary point k = (0, 1, 0) they have no splitting that is linear in k, or one with a coefficient under 0.05 eV Å.", "The remaining notes are on the crystal's structure and ground state.", "Another structure of this formula, one built by analogy with a form of BaS₃, in space group P-42_1m, lies 10 meV per atom below the crystal."]}, "run_times": {"this_property": ["r²SCAN single point, 2 runs (8 atoms): 5 s (60 k-points) and 8 s (192 k-points) on 4 vCPUs.", "r²SCAN single point with band energies (8 atoms, 60 k-points, bands at 79 k-points): 7 s on 16 vCPUs (Intel Xeon).", "r²SCAN single point with band energies (8 atoms, 60 k-points, bands at 15 k-points): 7 s on 4 vCPUs (AMD EPYC 9R45).", "r²SCAN+SOC single point with band energies (8 atoms, 60 k-points, with a search for the band edges over many further k-points): 24 s on 16 vCPUs (AMD EPYC).", "Together these used 9.6 vCPU-minutes."]}}